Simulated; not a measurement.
{"title": "H₂O breaking the Ge–Si dimer bond of (*Si)₂(*SiH)Ge(OH), with a second H₂O as the proton's relay, on Si₀.₅Ge₀.₅(100)-(2×1), with one H on each dimer atom, at site 3", "sort": "cleavage of a dimer bond", "process": "chemical etching, by neutral molecules or atoms in a vacuum, with no ions, light or solvent", "equation": "(*Si)₂(*SiH)Ge(OH) + H₂O(g) + H₂O(g) → (*Si)₂Ge(OH)₂ + *SiH₂ + H₂O(g)", "notation": "A star marks an atom that is bound to the rest of the solid, a dot a dangling bond, and (g) one molecule or atom in the gas.", "surface": "Si₀.₅Ge₀.₅(100)-(2×1), with one H on each dimer atom. On the reacting Ge atom, OH took the place of H.", "molecules": ["H₂O, water"], "series": [{"series": "A molecule breaks one of a surface atom's bonds (the etchant: H₂O; the surface: Si₀.₅Ge₀.₅(100)-(2×1), with one H on each dimer atom; the site: 3; the bond: to *SiH (a dimer bond); the atom's end groups: (OH); the atom's bonds to the solid: 3)", "what_changes": "the proton's relay", "here": "H₂O"}, {"series": "A molecule breaks one of a surface atom's bonds (the etchant: H₂O; the proton's relay: H₂O; the surface: Si₀.₅Ge₀.₅(100)-(2×1), with one H on each dimer atom; the site: 3; the atom's end groups: (OH); the atom's bonds to the solid: 3; the kind of bond: one to the solid)", "what_changes": "the bond", "here": "to *SiH (a dimer bond)"}, {"series": "A molecule breaks one of a surface atom's bonds (the etchant: H₂O; the proton's relay: H₂O; the atom's end groups: (OH); the atom's bonds to the solid: 3; the kind of bond: one to the solid)", "what_changes": "the surface and its site, and where an atom has unlike bonds the one that breaks", "here": "Si₀.₅Ge₀.₅(100)-(2×1), with one H on each dimer atom; site 3; (*Si)₂(*SiH)Ge(OH); bond to *SiH (a dimer bond)"}, {"series": "A molecule breaks one of a surface atom's bonds (the etchant: H₂O; the proton's relay: H₂O; the surface: Si₀.₅Ge₀.₅(100)-(2×1), with one H on each dimer atom; the site: 3; the atom's end groups at first: (OH); the kind of bond: one to the solid; the earlier steps' gas: H₂O)", "what_changes": "the number of earlier steps on that atom, and where an atom has unlike bonds the one that breaks", "here": "0, (*Si)₂(*SiH)Ge(OH), bond to *SiH (a dimer bond)"}], "method": {"slab": "The slab was cut from the bulk crystal, with 7 atomic layers and an H-capped back. The lowest 2 layers and their H are held. For this record DFT relaxed all but the 32 held atoms of the slab's 81 (Ge₂₈Si₂₈H₂₄O), in a periodic cell of 11.07 by 11.07 Å at 90° (1.22 nm²) that is 27.5 Å high. The cell's sides and the held atoms' places were set beforehand, with our DFT code, another plane-wave PAW code.", "dft": "Plane-wave PAW DFT in VASP 6.6.1, with a cutoff of 500 eV, a 2×2 mesh of k-points shifted from Γ by 0.5 and 0.5 of a step, Gaussian smearing of 0.01 eV and a dipole correction. Each gas is one molecule in a box, at the same cutoff. The PAW datasets are VASP's Ge_GW, Ge_d, H_GW, O_GW_new and Si, whose projectors are applied in real space on slabs. Of an element's two, the one with the d shell as valence is for its atoms in the bonds that the search named, those that leave, those bound to N, O or F before the step, and a gas's. Structures were converged on r²SCAN+rVV10's own forces, to 0.03 eV/Å unless a doubt says otherwise, by our optimiser, in which a learned potential only chooses the next point. Each energy is then a single point from a fresh start, with its total moment held at a whole number. Where a closed shell on a slab had orbitals that polarise easily, or a narrow gap, a start with opposed moments was tried too, and a triplet if that won, if the gap was narrow or, in r²SCAN+rVV10, if one atom had filled and empty levels close together. A molecule with a small gap was tried at other total moments. Other methods began from r²SCAN+rVV10's moments, and on a slab kept an open shell's total. The lowest state is given, and that search can miss a lower one. The values in HSE06-D3(BJ), rev-vdW-DF2 and RPBE are such single points on r²SCAN+rVV10's structures, and not those methods' own minima or saddles. RPBE has no dispersion term, so can put a state that dispersion binds, as it does a large adsorbed molecule, far too high. Short launches in RPBE start each run, seed its spins, and print the charges of r²SCAN+rVV10's orbitals, which they then hold still. Their energies and forces, of which VASP can warn, aren't used. HSE06's exact exchange is on VASP's coarser grid (PRECFOCK = Fast), which by an estimate puts about 1% of such cases off by 0.02 to 0.05 eV, or over 10% of a small value.", "search": "Paths were searched with the potential PET-MAD (PET-MAD-S 1.6, learned from r²SCAN without spin), with D3(BJ) added. From 1 choice of reacting atoms it relaxed 179 poses with the bonds half made, tried to climb from 26 of them to saddles, and drove the bonds from 16 other starts, and found 21 paths, repeats included. 4 of the lowest paths were then tried in DFT. The record gives one that runs downhill from the gas if there is one, and otherwise the lowest, preferring those without side reactions. Each saddle has a negative curvature in DFT, and was followed down on both sides. A lower path, or another reaction altogether, may exist. Any barrier between the gas and the path's start wasn't searched for in DFT. Beside those counts, a second search from 40 new starts, with another learned potential, offered DFT one further path. The lowest product was also sought by a second search, from new starts. Adsorbed forms were then sought again, by 236 relaxations on PET-MAD, this time also keeping those in which a proton passes to a base. DFT relaxed none of the new forms. DFT also relaxed an adsorbed form that an earlier search had met on this surface, for this step or another. That gave the adsorbed complex.", "clusters": "A value “on a cluster” is the slab's in HSE06-D3(BJ), plus the named method's less HSE06-D3(BJ)'s on H18Ge5O3Si4, which is cut from each structure around the reacting atoms, with H on its 12 cut bonds. A gas is its own cluster. Those runs are PySCF's, all-electron and scalar-relativistic (X2C), with density fitting and no counterpoise correction. The functionals are in x2c-TZVPPall with added diffuse functions, and the VV10 and rVV10 terms are evaluated on densities that were converged without them. Whatever the cluster leaves out, such as most of a molecule's binding by dispersion, stays the hybrid's. As a test of the cut, the change from r²SCAN+rVV10 to HSE06-D3(BJ) in the barrier differs by 0.02 eV between cluster and slab, or 1% of that value. In six steps of deposition, ωB97M-V's values on a cluster lay a mean 0.07 eV (6%) from its values on the whole slab in our DFT code, mostly binding more, and 0.19 eV (25%) for one adsorption.", "zero_point_terms": "They are harmonic, from the vibrations of 15 atoms at and around the reacting bonds, with all the others held. DFT's are from central differences of 0.03 Å, which soften the turning of an X–H, so that a free H₂'s or HF's reads up to about 200i cm⁻¹. "}, "known_errors": ["Where 17 saddles from the same search were set against experiments, mostly for small molecules on silicon and metals, r²SCAN+rVV10's energy from the gas was off by 0.38 eV on average (70% of their mean size), and too low in 16. Against seven measured activation energies of eliminations from silanes, halodisilanes and germanes in the gas, r²SCAN+rVV10 with zero-point terms was off by 0.18 eV on average (8%), and missed our mark on the changes between like reactions (0.28 eV off, or about 100% of their mean size). On those molecules ωB97M-V (7%) and CCSD(T) (5%) met our marks. The highest step of one atom's removal didn't predict the measured activation energies of eight whole etches of Si and SiO₂, and missed our mark. Three of those, all by halogens or their atoms, had a stage for which no path to a stable product was found, and the other five were off by 0.8 eV on average (about 80%). These checks, and any counts of repeated searches, are from calculations in our DFT code, another code. The quickest 26 of 28 steps that were searched afresh in both codes had the same sort of outcome, though in one a search found only a part of the path. Their r²SCAN+rVV10 barriers and other energies differed by a mean 0.018 eV (under 2%), and by at most 0.05 eV but for two reaction energies (0.13 and 0.28 eV), whose searches probably found different products. The other 2 weren't compared.", "In a random 44 steps with a whole barrier, a harder search from another seed moved that by a mean 0.04 eV (3%), and lowered no highest saddle by over 0.05 eV, but in two it found only a barrier 0.3 or 0.5 eV (5 or 48%) higher. Of eight with a partial or stray path, it lowered one by 1.05 eV (75% of those barriers' mean). Of 11 with no barrier, it gave a saddle in one. ", "Energies are electronic ones, extrapolated to no smearing, with no zero-point, thermal or entropy terms and no spin–orbit coupling. They hold for this slab and coverage, and the slab's size wasn't varied for this case.", "A lower adsorbed form may still lie nearby. "], "doubts": ["The alloy is one random arrangement, with each layer half Ge and every dimer Si–Ge, whereas Ge gathers at a real face.", "Some of these results are doubtful; see the notes after them."], "reacting_bonds": {"mechanism_searched": "The reacting Ge atom gains OH, and the Si atom from which it parts gains H. The proton goes by way of a second H₂O, which takes it and gives up one of its own.", "site_and_mechanism": "by a relay", "bonds_to_form": ["Ge50–O82", "O85–H83", "Si53–H86"], "bonds_to_break": ["O82–H83", "O85–H86", "Ge50–Si53"]}, "outcome": "One saddle was found on the path.", "values": [{"quantity": "barrier", "definition": "The energy of the saddle less that of the adsorbed complex. The path itself starts 0.20 eV above the latter, and no barrier between those two was calculated.", "eV": {"r²SCAN+rVV10": 1.59, "HSE06-D3(BJ)": 1.57, "rev-vdW-DF2": 1.46, "RPBE": 1.53, "ωB97M-V on a cluster": 1.63}, "agreement": "The slab's 3 methods with dispersion span 0.13 eV, or 8% of r²SCAN+rVV10's value.", "zero_point_term_to_add_eV": {"r²SCAN+rVV10": -0.05}}, {"quantity": "saddle's energy from the gas", "definition": "The energy of the saddle less that of the reactants apart. It's negative where the saddle lies below the gas's level.", "eV": {"r²SCAN+rVV10": 0.56, "HSE06-D3(BJ)": 0.67, "rev-vdW-DF2": 0.56, "RPBE": 1.45, "ωB97M-V on a cluster": 0.72}, "agreement": "The slab's 3 methods with dispersion agree on the sign, and span 0.11 eV, or 20% of r²SCAN+rVV10's value. RPBE, without dispersion, has the same sign as r²SCAN+rVV10.", "zero_point_term_to_add_eV": {"r²SCAN+rVV10": 0.15}}, {"quantity": "reverse barrier", "definition": "The energy of the saddle less that of the path's end.", "eV": {"HSE06-D3(BJ)": 1.2, "rev-vdW-DF2": 1.11, "RPBE": 1.17, "ωB97M-V on a cluster": 1.39}, "zero_point_term_to_add_eV": {"r²SCAN+rVV10": 0.08}}, {"quantity": "adsorption energy", "definition": "The energy of the adsorbed complex less that of the reactants apart. It's negative where the gas binds, before it reacts. Only places near the reacting sites were searched.", "eV": {"r²SCAN+rVV10": -1.03, "HSE06-D3(BJ)": -0.9, "rev-vdW-DF2": -0.9, "RPBE": -0.08, "ωB97M-V on a cluster": -0.91}, "agreement": "The slab's 3 methods with dispersion agree on the sign, and span 0.13 eV, or 13% of r²SCAN+rVV10's value. RPBE, without dispersion, has the same sign as r²SCAN+rVV10.", "zero_point_term_to_add_eV": {"r²SCAN+rVV10": 0.2}}, {"quantity": "reaction energy", "definition": "The energy of the products apart less that of the reactants apart. It's negative where the step releases energy. The surface after was relaxed from this path's end, and may not be in its lowest form.", "eV": {"r²SCAN+rVV10": -0.36, "HSE06-D3(BJ)": -0.22, "rev-vdW-DF2": -0.26, "RPBE": 0.27, "ωB97M-V on a cluster": -0.38}, "agreement": "The slab's 3 methods with dispersion agree on the sign, and span 0.14 eV, or 39% of r²SCAN+rVV10's value. RPBE, without dispersion, has the opposite sign to r²SCAN+rVV10.", "zero_point_term_to_add_eV": {"r²SCAN+rVV10": 0.0}}, {"quantity": "reaction energy before anything leaves", "definition": "The energy of the path's end less that of the reactants apart.", "eV": {"HSE06-D3(BJ)": -0.52, "rev-vdW-DF2": -0.55, "RPBE": 0.28, "ωB97M-V on a cluster": -0.67}, "zero_point_term_to_add_eV": {"r²SCAN+rVV10": 0.07}}, {"quantity": "desorption energy of what leaves", "definition": "The energy of the products apart less that of the path's end. It includes the surface's relaxation afterwards, and no barrier to it was searched for.", "eV": {"HSE06-D3(BJ)": 0.3, "rev-vdW-DF2": 0.29, "RPBE": 0.0, "ωB97M-V on a cluster": 0.29}, "zero_point_term_to_add_eV": {"r²SCAN+rVV10": -0.07}}], "rate_constants": {"about": "log₁₀ of rates in s⁻¹ over one saddle at one site, by harmonic transition-state theory. Each takes its method's energies, and r²SCAN+rVV10's quantum vibrations of the atoms that the zero-point terms cover, with those under 50 cm⁻¹ raised to that. The spread is that of the methods with dispersion. It isn't the whole error, since tunnelling, other paths, anharmonic motion and the other atoms' entropy are left out. None is given where a barrier is too low for the theory, or from a molecule that the method binds by under 3kT. They haven't been checked against measurements, and aren't rates of growth or etching.", "tables": [{"of": "From the adsorbed complex over the saddle. The molecule can desorb instead, so this doesn't rank gases by how readily they react.", "rates": [{"log10_per_second": {"r²SCAN+rVV10": -13.6, "HSE06-D3(BJ)": -13.4, "rev-vdW-DF2": -11.6, "RPBE": null, "ωB97M-V on a cluster": -14.4}, "spread_in_decades": 2.8}, {"celsius": 250, "log10_per_second": {"r²SCAN+rVV10": -2.6, "HSE06-D3(BJ)": -2.4, "rev-vdW-DF2": -1.4, "RPBE": null, "ωB97M-V on a cluster": -3.0}, "spread_in_decades": 1.6}, {"celsius": 600, "log10_per_second": {"r²SCAN+rVV10": 3.2, "HSE06-D3(BJ)": 3.3, "rev-vdW-DF2": 3.9, "RPBE": null, "ωB97M-V on a cluster": 3.0}, "spread_in_decades": 0.9}]}, {"of": "Backwards from the path's end over the saddle. The molecule can desorb instead, so this doesn't rank gases by how readily they react.", "rates": [{"log10_per_second": {"HSE06-D3(BJ)": -10.4, "rev-vdW-DF2": -8.9, "RPBE": null, "ωB97M-V on a cluster": -13.7}, "spread_in_decades": 4.8}, {"celsius": 250, "log10_per_second": {"r²SCAN+rVV10": -2.0, "HSE06-D3(BJ)": -1.4, "rev-vdW-DF2": -0.6, "RPBE": null, "ωB97M-V on a cluster": -3.3}, "spread_in_decades": 2.7}, {"celsius": 600, "log10_per_second": {"r²SCAN+rVV10": 2.9, "HSE06-D3(BJ)": 3.3, "rev-vdW-DF2": null, "RPBE": null, "ωB97M-V on a cluster": null}}]}]}, "notes": ["Where two minima follow each other on the path, the saddle between them wasn't located. They can differ in conformation or in bonding.", "O82–H83 and O85–H86 parted between intermediate 1 and the path's end, along a rough scan that rose by 0.01 eV at most and stayed below the highest saddle.", "A separate search over sites and conformers found no product of this equation alone that lies more than 0.05 eV below this path's.", "The first search's path had its top at +0.56 eV from the reactants apart in r²SCAN+rVV10, and a saddle at which none of the step's bonds was clearly changing. So the search was repeated from another seed. That gave a path whose saddles and end reach +0.56 eV, and whose reaction energy, with any further reactions, is -0.36 eV. It was less sound or not clearly better, so this record gives the first. The first's reaction energy is -0.36 eV."], "states": {"about": "All of these are r²SCAN+rVV10's, unless a key names another method. An atom's number is its place in the cell, and a bonded neighbour is any atom within about 1.3 times the sum of the covalent radii, which at a saddle can be a mere contact. Energies count from the surface before the step, with any arriving gas far away. An imaginary wavenumber is from DFT's curvature along a direction that the optimiser's model gave, so its size is roughly a lower limit. Stiff vibrations are the harmonic ones above 1300 cm⁻¹, of the atoms around the reacting bonds alone. A slab's gap and edges are those of the whole thin slab at its k-points, surface states and underside included, so they aren't the material's own. Those points omit Γ, so they can overstate even the slab's gap, and serve only to compare states. Where a molecule has no bound empty level, its LUMO is a state of its box. The dipole is the whole cell's, and is positive where its positive end is on top. Bader's charges are left out where their basins were doubtful, and on a slab with covalent bonds between like atoms, where their signs can mislead. Hirshfeld's are on another scale, and are usually several times smaller. ", "in_order": [{"state": "the surface before the step", "is": "a minimum", "lengths_Å": {"Ge50–Si53": 2.46}, "stiff_vibrations_per_cm": [2158, 3784], "bonded_neighbours_Å": {"Ge50": "O80 1.81, Si47 2.40, Si42 2.41, Si53 2.46", "Si53": "H76 1.49, Ge46 2.38, Ge45 2.39, Ge50 2.46"}, "hirshfeld_charges_e": {"Ge50": 0.16, "Si53": 0.07}, "gap_eV": {"r²SCAN+rVV10": 1.66, "HSE06-D3(BJ)": 2.05}, "band_edges_from_the_vacuum_eV": {"r²SCAN+rVV10": {"highest_filled": -5.11, "lowest_empty": -3.45}, "HSE06-D3(BJ)": {"highest_filled": -5.34, "lowest_empty": -3.29}}, "dipole_e_Å": -0.03}, {"state": "the first arriving gas", "is": "a molecule of H₂O", "lengths_Å": {"O82–H83": 0.96}, "stiff_vibrations_per_cm": [1629, 3778, 3882], "bonded_neighbours_Å": {"O82": "H83 0.96, H84 0.96", "H83": "O82 0.96"}, "hirshfeld_charges_e": {"O82": -0.31, "H83": 0.15}, "homo_lumo_gap_eV": {"r²SCAN+rVV10": 7.19, "HSE06-D3(BJ)": 7.95}}, {"state": "the second arriving gas", "is": "a molecule of H₂O", "lengths_Å": {"O85–H86": 0.96}, "stiff_vibrations_per_cm": [1629, 3778, 3882], "bonded_neighbours_Å": {"O85": "H86 0.96, H87 0.96", "H86": "O85 0.96"}, "hirshfeld_charges_e": {"O85": -0.31, "H86": 0.15}, "homo_lumo_gap_eV": {"r²SCAN+rVV10": 7.19, "HSE06-D3(BJ)": 7.95}}, {"state": "the adsorbed complex", "is": "a minimum off the path, the lowest that was found with the gas whole, which may lie at another site", "energy_eV": -1.03, "lengths_Å": {"O85–H83": 2.05, "O82–H83": 0.97, "O85–H86": 0.96, "H87–O80": 1.75, "O82–H81": 1.86}, "stiff_vibrations_per_cm": [1604, 1622, 2165, 3333, 3561, 3601, 3801, 3821], "bonded_neighbours_Å": {"O80": "H81 0.98, Ge50 1.82", "H81": "O80 0.98", "O82": "H84 0.96, H83 0.97", "H83": "O82 0.97", "O85": "H86 0.96, H87 0.99", "H86": "O85 0.96", "H87": "O85 0.99"}, "hirshfeld_charges_e": {"O80": -0.29, "H81": 0.11, "O82": -0.24, "H83": 0.12, "O85": -0.26, "H86": 0.15, "H87": 0.1}, "gap_eV": {"r²SCAN+rVV10": 1.66, "HSE06-D3(BJ)": 2.06}, "dipole_e_Å": 0.11}, {"state": "the path's start", "is": "a minimum", "energy_eV": -0.83, "lengths_Å": {"Ge50–O82": 3.3, "O85–H83": 1.8, "Si53–H86": 3.86, "O82–H83": 0.98, "O85–H86": 0.96, "Ge50–Si53": 2.45}}, {"state": "the saddle", "is": "a saddle", "energy_eV": 0.56, "lengths_Å": {"Ge50–O82": 1.99, "O85–H83": 1.48, "Si53–H86": 2.32, "O82–H83": 1.04, "O85–H86": 1.0, "Ge50–Si53": 3.66}, "angles_deg": {"H83–O82–Ge50": 119, "Si53–Ge50–O82": 70, "O82–H83–O85": 173, "H86–O85–H83": 90, "O85–H86–Si53": 159, "Ge50–Si53–H86": 74}, "stiff_vibrations_per_cm": [1573, 1654, 2028, 2415, 3149, 3653, 3726, 3731], "bonded_neighbours_Å": {"Ge50": "O80 1.82, O82 1.99, Si47 2.38, Si42 2.41", "Si53": "H76 1.52, Ge46 2.39, Ge45 2.39", "O82": "H84 0.97, H83 1.04, Ge50 1.99", "H83": "O82 1.04", "O85": "H87 0.97, H86 1.00", "H86": "O85 1.00"}, "hirshfeld_charges_e": {"Ge50": 0.29, "Si53": -0.07, "O82": -0.18, "H83": 0.11, "O85": -0.22, "H86": 0.1}, "gap_eV": {"r²SCAN+rVV10": 1.56, "HSE06-D3(BJ)": 1.95}, "dipole_e_Å": 0.16}, {"state": "intermediate 1", "is": "a minimum", "energy_eV": 0.53, "lengths_Å": {"Ge50–O82": 1.94, "O85–H83": 1.32, "Si53–H86": 2.15, "O82–H83": 1.11, "O85–H86": 1.03, "Ge50–Si53": 4.19}}, {"state": "the path's end", "is": "a minimum", "lengths_Å": {"Ge50–O82": 1.81, "O85–H83": 0.98, "Si53–H86": 1.48, "O82–H83": 1.79, "O85–H86": 2.67, "Ge50–Si53": 4.26}, "stiff_vibrations_per_cm": [1636, 2170, 2257, 3533, 3774, 3778, 3828], "bonded_neighbours_Å": {"Ge50": "O80 1.81, O82 1.81, Si47 2.38, Si42 2.40", "Si53": "H86 1.48, H76 1.49, Ge46 2.38, Ge45 2.39", "O82": "H84 0.96, Ge50 1.81", "H83": "O85 0.98", "O85": "H87 0.96, H83 0.98", "H86": "Si53 1.48"}, "hirshfeld_charges_e": {"Ge50": 0.3, "Si53": 0.14, "O82": -0.27, "H83": 0.1, "O85": -0.3, "H86": -0.07}, "gap_eV": {"r²SCAN+rVV10": 1.68, "HSE06-D3(BJ)": 2.08}, "dipole_e_Å": 0.1}, {"state": "the surface after the step", "is": "a minimum", "lengths_Å": {"Ge50–O82": 1.8, "Si53–H86": 1.48, "Ge50–Si53": 4.26}, "stiff_vibrations_per_cm": [2168, 2238, 3766, 3782], "bonded_neighbours_Å": {"Ge50": "O82 1.80, O80 1.81, Si47 2.39, Si42 2.39", "Si53": "H86 1.48, H76 1.49, Ge46 2.38, Ge45 2.39", "O82": "H84 0.96, Ge50 1.80", "H86": "Si53 1.48"}, "hirshfeld_charges_e": {"Ge50": 0.3, "Si53": 0.13, "O82": -0.31, "H86": -0.07}, "gap_eV": {"r²SCAN+rVV10": 1.7, "HSE06-D3(BJ)": 2.09}, "band_edges_from_the_vacuum_eV": {"r²SCAN+rVV10": {"highest_filled": -4.93, "lowest_empty": -3.23}, "HSE06-D3(BJ)": {"highest_filled": -5.14, "lowest_empty": -3.05}}, "dipole_e_Å": 0.08}, {"state": "the leaving gas", "is": "a molecule of H₂O", "lengths_Å": {"O85–H83": 0.96}, "stiff_vibrations_per_cm": [1636, 3783, 3887], "bonded_neighbours_Å": {"H83": "O85 0.96", "O85": "H83 0.96, H87 0.96"}, "hirshfeld_charges_e": {"H83": 0.15, "O85": -0.31}, "homo_lumo_gap_eV": {"r²SCAN+rVV10": 7.2, "HSE06-D3(BJ)": 7.96}}]}, "structures": {"about": "Positions in Å of the reacting groups and the atoms that hold them, with the vacuum along +z. The minima and saddles are r²SCAN+rVV10's. The slab is periodic in its plane, so two bonded atoms may be printed a cell apart.", "the path's start": "Si42 6.97 6.83 13.81; Ge45 9.64 4.24 13.85; Ge46 12.36 6.99 13.98; Si47 9.79 9.63 13.95; Ge50 8.79 7.75 15.10; Si53 10.53 6.03 15.18; H76 10.82 5.57 16.56; O80 8.14 8.14 16.77; O82 11.16 8.20 17.36; H83 10.64 7.63 17.96; H84 10.96 9.10 17.65; O85 9.29 6.83 18.84; H86 9.20 5.87 18.79; H87 8.70 7.19 18.16", "the saddle": "Si42 6.93 6.78 13.83; Ge45 9.74 4.25 13.89; Ge46 12.31 6.91 14.00; Si47 9.83 9.70 13.90; Ge50 8.27 8.34 15.08; Si53 10.81 5.73 15.43; H76 11.81 4.75 16.01; O80 7.07 9.55 15.73; O82 8.72 8.08 17.00; H83 8.65 7.13 17.41; H84 8.07 8.67 17.42; O85 8.73 5.76 17.96; H86 9.46 5.55 17.31; H87 8.01 5.18 17.70", "the path's end": "Si42 6.93 6.82 13.87; Ge45 9.66 4.19 13.91; Ge46 12.39 6.96 13.94; Si47 9.80 9.71 13.87; Ge50 8.24 8.41 15.12; Si53 11.22 5.37 15.28; H76 12.25 4.37 15.67; O80 7.07 9.66 15.72; O82 8.85 7.73 16.68; H83 8.53 6.15 17.47; H84 9.62 8.21 17.00; O85 8.40 5.24 17.78; H86 10.65 5.94 16.52; H87 7.65 5.27 18.38"}, "notes_on_the_results": {"doubts": ["Another proposed path, which might be lower, came to nothing in DFT. It reacted in another way first.", "At the saddle none of the step's own bonds is clearly forming or breaking: each is either well beyond a bond's length or little changed by the unstable mode, in which H76 moves most. So it's either a very loose saddle or that of another motion on the way, such as a group's turning. Values that rest on it are this path's, and a better path may lie lower."]}, "run_times": ["relaxations with the learned potential PET-MAD and D3(BJ) (81 atoms): 56 s on 8 vCPUs (AMD EPYC).", "search for the step's paths with the learned potential PET-MAD and D3(BJ), 2 runs (87 atoms): 4,232 to 8,862 s each on 16 vCPUs (AMD EPYC).", "starts for a second search with the learned potential PET-MAD and D3(BJ), 2 runs (87 atoms): 168 to 357 s each on 8 vCPUs (AMD EPYC, Intel Xeon).", "searches for saddles and their ends with a learned potential, and not DFT, 2 runs (87 atoms): 82 to 123 s each on one shared H100.", "single points on a second search's paths with the learned potential PET-MAD and D3(BJ), 2 runs (87 atoms): 66 to 229 s each on 4 vCPUs (AMD EPYC).", "search for the lowest product with the learned potential PET-MAD and D3(BJ), 2 runs (84 to 87 atoms): 361 to 448 s each on 16 vCPUs (AMD EPYC).", "first guesses at the step's saddles with the learned potential PET-MAD and D3(BJ) (84 atoms): 320 s on 16 vCPUs (AMD EPYC).", "relaxations with a learned potential, and not DFT (84 atoms): 27 s on one shared H100.", "checks of the proposed structures with the learned potential PET-MAD and D3(BJ) (84 atoms): 18 s on 8 vCPUs (AMD EPYC).", "search for adsorbed complexes with the learned potential PET-MAD and D3(BJ), 2 runs (87 atoms): 605 to 721 s each on 16 vCPUs (AMD EPYC).", "single points of a molecule or a capped cluster in HSE06-D3(BJ), ωB97M-V, r²SCAN+rVV10, in a triple-zeta basis, in PySCF, 5 runs (24 to 30 atoms): 303 to 409 s each on 16 vCPUs (AMD EPYC).", "single points of a molecule or a capped cluster in HSE06-D3(BJ), ωB97M-V, r²SCAN+rVV10, in a triple-zeta basis, in PySCF, 2 runs (3 atoms): 9 to 12 s each on 8 vCPUs (AMD EPYC)."]}